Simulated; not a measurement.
{"capacitor": "A film of tetragonal (P4mm) BaTiO₃ (001), 25 cation planes thick, ending in TiO₂, at the polar bulk's lattice, between SrO-ended SrRuO₃(001) electrodes", "model": "It's a periodic stack at 0 K, which starts as one domain with abrupt, coherent interfaces, though the search may move their outermost anions. One slab of the electrode joins the film's top to the next image's bottom, which shorts the capacitor. The cell's area is 15.7 Å², each plane has 1 of the film's cations, and the electrodes are strained onto it. All but three planes at each face of the film move sideways as one, so in its middle the octahedra can't tilt, nor the film polarise in its plane. Each electrode is centred on the fourfold axis of a simple perovskite's cell, and the stack is held to whatever symmetry it has.", "method": "Plane-wave PAW DFT in VASP 6.6.1 at 520 eV, with 6 irreducible k-points, Gaussian smearing of 0.15 eV and no spin. For each face the learned potential PET-MAD proposed structures, from the registries that keep a simple perovskite's fourfold axis, at one orientation of the electrode. The whole stack's atoms and its third cell vector were then relaxed in r²SCAN+rVV10, with PET-MAD proposing the steps. Every other method is a single point on that structure. A barrier is the distance from the Fermi level to the film's band edge, extrapolated to its outermost cations along the straight line of the electrostatic potential at its middle's atoms, whose slope is the field. In a polar (001) fluorite that line is fitted with a tail from each face, which falls to 31% a plane, so its field is the one that the middle would have without the faces' distortions. r²SCAN+rVV10's edges are those of a crystal that repeats the film's middle, on a Γ-centred mesh and without spin–orbit coupling. Each other method's edges are those, moved by its difference from r²SCAN+rVV10 in the bulk. r²SCAN+rVV10, PBEsol, LDA and RPBE, whose gaps are too small, are each self-consistent in the whole stack, as is TASK, whose gap is wider. The values with HSE06's edges keep r²SCAN+rVV10's potential and Fermi level in the stack. The polarisation is the Berry phase of the crystal that repeats the middle, and the displacement field adds the electrons' response to the film's field, by PBEsol's optical permittivity. A layer's offset is null where it lacks a fifth or more of the bulk's anions. A contact is a pair within 1.2 times the sum of its covalent radii, and isn't a bond where anions lie between two metals.", "known_errors": "These ideal interfaces miss our marks against measured ones, which are rough, oxidised and full of defects. Our 52 barriers with HSE06's edges are a mean of 0.6 eV (28%) off, counting three that we couldn't calculate as wholly wrong, and their changes between electrodes 0.47 eV (94%), with 71% of signs right. In GaN the Fermi level always came out too near the valence band, by up to 1.2 eV. In our own tests, HSE06 in the whole stack differed from its edges alone by a mean of 0.15 eV, and by up to 0.7 (25%). An electrode twice as thick moved two stacks' barriers by up to 0.07 eV (3%), and Quantum ESPRESSO matched VASP's PBEsol barriers to a mean of 0.01 eV (under 1%). The barriers' changes on switching also miss our mark. Eight are a mean of 0.7 eV (130%) from measured ones, which is worse than guessing no change. SrRuO₃'s screening length on BaTiO₃ is 2.1 and 3.4 times two measured ones. An electrode twice as thick moved two stacks' changes by 0.05 eV (14 and 10%). Faces of nearly the same energy can have very different barriers, and the search can miss a lower one. Between HfO₂, Hf₀.₅Zr₀.₅O₂ and ZrO₂ on one electrode, beyond the usual shift between those films, 30% of the barriers differed by over 0.25 eV (14% of their mean), and the worst by 2.5 eV, which can reverse the change on switching. So such a difference may come from the face that was found, and not from the film or electrode.", "numerical_checks": "The relaxation took 5 DFT points, and left a largest force of 0.018 eV/Å. A single point with spin ended with moments of up to 1.50 µB, on Ru, and an energy 0.977 eV a cell lower. A finer k-mesh moves PBEsol's barriers by up to 0.018 eV (1.0% of its gap), and the voltage across the film from -0.811 to -0.817 V (by 1%). Spin moves r²SCAN+rVV10's barriers by up to 0.057 eV (2.6% of its gap), and the voltage across the film from -0.907 to -0.934 V (by 3%).", "doubts": ["Some of these results are doubtful; see the notes after them."], "the_film's_bulk": {"lattice": "stress-free", "atoms_in_its_cell": 5, "that_cell's_r²SCAN+rVV10_edges_A": [3.965, 3.965, 4.061], "angles_deg": [90.0, 90.0, 90.0], "gaps_eV": {"r²SCAN+rVV10": 2.23, "PBEsol": 1.83, "LDA": 1.78, "RPBE": 1.91, "TASK": 2.62, "HSE06": 3.33}, "the_polar_phase's_r²SCAN+rVV10_polarisation_across_the_film_uC_per_cm2": 34.4, "its_PBEsol_optical_permittivity": 5.65}, "the_electrodes": {"crystal": "cubic perovskite SrRuO₃", "face": "SrO-ended SrRuO₃(001)", "r²SCAN+rVV10_bulk_a_b_c_A": [3.919, 3.919, 3.919], "principal_strains_to_fit_the_film_percent": [1.2, 1.2], "atomic_planes": 7, "atoms_in_its_first_plane": {"Sr": 1, "O": 1}}, "on_switching": {"about": "The downward state is the upward one inverted. Each electrode keeps one registry in both polarities, but its bonding can change. The effective screening length is ε₀ times the barrier's change over the displacement field's, and is negative where that bonding outweighs the imperfect screening.", "either_electrode": {"electron_barrier_with_the_polarisation_pointing_away_less_towards_it_eV": {"r²SCAN+rVV10": 0.91, "PBEsol": 0.81, "LDA": 0.8, "RPBE": 0.84, "TASK": 1.02, "the_methods_agree_in_sign": "yes", "PBEsol_on_a_finer_k-mesh": 0.82, "r²SCAN+rVV10_with_spin": 0.93}, "r²SCAN+rVV10_effective_screening_length_A": 0.155}}, "polarised_upwards": {"outcome": "It stays polar, with 78% of the bulk's polarisation across its middle.", "between_the_outermost_cation_planes_A": 48.43, "barriers_at_the_bottom_and_top_eV": {"HSE06's edges on r²SCAN+rVV10's line-up": {"for_electrons": [1.55, 0.65], "for_holes": [1.77, 2.67]}, "r²SCAN+rVV10": {"for_electrons": [1.16, 0.25], "for_holes": [1.05, 1.96]}, "PBEsol": {"for_electrons": [0.88, 0.06], "for_holes": [0.93, 1.75]}, "LDA": {"for_electrons": [0.83, 0.03], "for_holes": [0.93, 1.74]}, "RPBE": {"for_electrons": [0.95, 0.11], "for_holes": [0.95, 1.78]}, "TASK": {"for_electrons": [1.39, 0.37], "for_holes": [1.22, 2.24]}, "PBEsol_on_a_finer_k-mesh": {"for_electrons": [0.89, 0.08], "for_holes": [0.92, 1.73]}, "r²SCAN+rVV10_with_spin": {"for_electrons": [1.13, 0.2], "for_holes": [1.08, 2.01]}}, "upward_field_in_the_film_MV_per_cm": {"r²SCAN+rVV10": -1.9, "PBEsol": -1.7, "LDA": -1.7, "RPBE": -1.7, "TASK": -2.1}, "r²SCAN+rVV10_in_the_middle": {"upward_polarisation_of_its_structure_at_no_field_uC_per_cm2": 26.8, "upward_displacement_field_uC_per_cm2": 25.9, "strain_across_the_film_percent": -0.6}, "r²SCAN+rVV10_cation_planes_from_the_bottom": {"height_A": [0.0, 1.98, 4.05, 6.02, 8.1, 10.05, 12.14, 14.09, 16.18, 18.13, 20.22, 22.17, 24.25, 26.21, 28.29, 30.24, 32.32, 34.28, 36.36, 38.31, 40.39, 42.34, 44.42, 46.38, 48.43], "cations'_offset_above_their_layer's_anions_A": [0.11, 0.1, 0.11, 0.09, 0.11, 0.09, 0.11, 0.09, 0.11, 0.09, 0.11, 0.09, 0.11, 0.09, 0.11, 0.09, 0.11, 0.09, 0.11, 0.09, 0.11, 0.09, 0.11, 0.1, 0.07], "that_offset_in_the_bulk_A": [0.14, 0.13, 0.14, 0.13, 0.14, 0.13, 0.14, 0.13, 0.14, 0.13, 0.14, 0.13, 0.14, 0.13, 0.14, 0.13, 0.14, 0.13, 0.14, 0.13, 0.14, 0.13, 0.14, 0.13, 0.14], "states_at_the_Fermi_level_per_eV_and_cation": [0.04, 0.0016, 0.0013, 3.3e-05, 5.3e-05, 1.1e-06, 2.3e-06, 4.5e-08, 1.2e-07, 2.8e-09, 1.9e-08, 8e-10, 2.4e-08, 1.4e-09, 1.3e-07, 8.8e-09, 1.6e-06, 1.3e-07, 2.3e-05, 1.9e-06, 0.00033, 3.2e-05, 0.0047, 0.0012, 0.072], "cations'_mean_Bader_charge_e": [2.3, 1.56, 2.3, 1.56, 2.3, 1.56, 2.3, 1.56, 2.3, 1.56, 2.3, 1.56, 2.3, 1.56, 2.3, 1.56, 2.3, 1.56, 2.3, 1.56, 2.3, 1.56, 2.3, 1.56, 2.28]}, "r²SCAN+rVV10_interfaces": {"bottom": {"outermost_cations_to_the_electrode's_first_plane_A": 1.96, "that_plane's_buckling_A": 0.09, "outermost_non-metals'_heights_beyond_those_cations_A": {"O": [0.11, 0.11]}, "contacts_from_the_film_to_the_electrode": [{"pair": "Ti–O", "per_nm2": 6.4, "shortest_and_mean_A": [2.0, 2.0]}, {"pair": "O–Sr", "per_nm2": 25.4, "shortest_and_mean_A": [2.68, 2.68]}, {"pair": "Ti–Sr", "per_nm2": 25.4, "shortest_and_mean_A": [3.4, 3.4]}, {"pair": "Ba–Sr", "per_nm2": 6.4, "shortest_and_mean_A": [3.9, 3.9]}], "Bader_charge_of_the_electrode's_nearer_half_e_per_nm2": 1.72, "outermost_non-metals'_mean_Bader_charges_e": {"O": -1.31}, "search": "Of 2 structures relaxed on PET-MAD, no other was distinct and low enough to try in DFT."}, "top": {"outermost_cations_to_the_electrode's_first_plane_A": 1.88, "that_plane's_buckling_A": 0.1, "outermost_non-metals'_heights_beyond_those_cations_A": {"O": [-0.07, -0.07]}, "contacts_from_the_film_to_the_electrode": [{"pair": "Ti–O", "per_nm2": 6.4, "shortest_and_mean_A": [1.83, 1.83]}, {"pair": "O–Sr", "per_nm2": 25.4, "shortest_and_mean_A": [2.81, 2.81]}, {"pair": "Ti–Sr", "per_nm2": 25.4, "shortest_and_mean_A": [3.4, 3.4]}, {"pair": "Ba–Sr", "per_nm2": 6.4, "shortest_and_mean_A": [3.97, 3.97]}], "Bader_charge_of_the_electrode's_nearer_half_e_per_nm2": 0.83, "outermost_non-metals'_mean_Bader_charges_e": {"O": -1.31}, "search": "Of 2 structures relaxed on PET-MAD, no other was distinct and low enough to try in DFT."}}, "r²SCAN+rVV10_structure": {"formula": "Ti13O48Ba12Sr4Ru3", "cell_A": [[3.965, 0.0, 0.0], [0.0, 3.965, 0.0], [0.0, 0.0, 63.962]], "atoms_x_y_z_A": "O 1.98 1.98 -5.90; Sr 0.00 0.00 -5.86; O 0.00 1.98 -3.96; O 1.98 0.00 -3.96; Ru 1.98 1.98 -3.92; O 1.98 1.98 -2.00; Sr 0.00 0.00 -1.92; O 1.98 0.00 -0.11; O 0.00 1.98 -0.11; Ti 1.98 1.98 0.00; O 1.98 1.98 1.89; Ba 0.00 0.00 1.98; O 1.98 0.00 3.95; O 0.00 1.98 3.95; Ti 1.98 1.98 4.05; O 1.98 1.98 5.92; Ba 0.00 0.00 6.02; O 1.98 0.00 7.99; O 0.00 1.98 7.99; Ti 1.98 1.98 8.10; O 1.98 1.98 9.96; Ba 0.00 0.00 10.05; O 1.98 0.00 12.03; O 0.00 1.98 12.03; Ti 1.98 1.98 12.14; O 1.98 1.98 14.01; Ba 0.00 0.00 14.09; O 1.98 0.00 16.07; O 0.00 1.98 16.07; Ti 1.98 1.98 16.18; O 1.98 1.98 18.04; Ba 0.00 0.00 18.13; O 1.98 0.00 20.11; O 0.00 1.98 20.11; Ti 1.98 1.98 20.22; O 1.98 1.98 22.08; Ba 0.00 0.00 22.17; O 1.98 0.00 24.14; O 0.00 1.98 24.14; Ti 1.98 1.98 24.25; O 1.98 1.98 26.12; Ba 0.00 0.00 26.21; O 1.98 0.00 28.18; O 0.00 1.98 28.18; Ti 1.98 1.98 28.29; O 1.98 1.98 30.16; Ba 0.00 0.00 30.24; O 1.98 0.00 32.22; O 0.00 1.98 32.22; Ti 1.98 1.98 32.32; O 1.98 1.98 34.19; Ba 0.00 0.00 34.28; O 1.98 0.00 36.25; O 0.00 1.98 36.25; Ti 1.98 1.98 36.36; O 1.98 1.98 38.22; Ba 0.00 0.00 38.31; O 1.98 0.00 40.28; O 0.00 1.98 40.28; Ti 1.98 1.98 40.39; O 1.98 1.98 42.26; Ba 0.00 0.00 42.34; O 1.98 0.00 44.31; O 0.00 1.98 44.31; Ti 1.98 1.98 44.42; O 1.98 1.98 46.29; Ba 0.00 0.00 46.38; O 1.98 0.00 48.36; O 0.00 1.98 48.36; Ti 1.98 1.98 48.43; O 1.98 1.98 50.25; Sr 0.00 0.00 50.35; O 0.00 1.98 52.20; O 1.98 0.00 52.20; Ru 1.98 1.98 52.25; O 1.98 1.98 54.19; Sr 0.00 0.00 54.22; O 0.00 1.98 56.12; O 1.98 0.00 56.12; Ru 1.98 1.98 56.14"}}, "notes_on_the_results": {"doubts": ["In this stack, in r²SCAN+rVV10 a band edge at a face is within 0.3 eV of the Fermi level or past it, so carriers may spill into the film and screen it more than they would with the true gap."]}, "run_times": ["r²SCAN+rVV10 relaxation of the film's bulk crystal in VASP (5 atoms): 494 s on 32 vCPUs (AMD EPYC).", "r²SCAN+rVV10, PBEsol, LDA, RPBE, TASK band edges of the film's bulk crystal in VASP (5 atoms): 51 s on 32 vCPUs (AMD EPYC).", "HSE06 band edges of the film's bulk crystal in VASP (5 atoms): 881 s on 32 vCPUs (AMD EPYC).", "r²SCAN+rVV10 Berry phases and PBEsol optical permittivity of the film's bulk crystal in VASP (5 atoms): 1,003 s on 32 vCPUs (AMD EPYC).", "r²SCAN+rVV10 relaxation of an electrode's bulk crystal in VASP (5 atoms): 482 s on 16 vCPUs (AMD EPYC).", "search for an interface's structure with the learned potential PET-MAD, 2 runs (35 atoms): 36 to 37 s each on 8 vCPUs (AMD EPYC).", "first relaxation of a capacitor with the learned potential PET-MAD (80 atoms): 14 s on 8 vCPUs (Intel Xeon).", "r²SCAN+rVV10 relaxation of a capacitor in VASP, with steps from PET-MAD (80 atoms): 1,838 s on 32 vCPUs (AMD EPYC).", "r²SCAN+rVV10 single point of a capacitor in VASP, with Bader charges by critic2 (80 atoms): 809 s on 32 vCPUs (AMD EPYC).", "PBEsol, LDA, RPBE single points of a capacitor in VASP (80 atoms): 721 s on 32 vCPUs (AMD EPYC).", "PBEsol single point of a capacitor in VASP (80 atoms): 502 s on 32 vCPUs (Intel Xeon).", "r²SCAN+rVV10 single point of a capacitor with spin in VASP (80 atoms): 1,945 s on 32 vCPUs (AMD EPYC).", "TASK single point of a capacitor in VASP (80 atoms): 871 s on 32 vCPUs (AMD EPYC).", "r²SCAN+rVV10 band edges and Berry phase of a crystal that repeats the film's middle in VASP (5 atoms): 99 s on 32 vCPUs (AMD EPYC)."]}